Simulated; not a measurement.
{"formula": "CaRuPtGe2", "space_group": "I-4m2", "property": "optical response and colour of a metal", "method": {"name": "r²SCAN", "program": "dft", "known_error": "In our tests on 21 metals, its reflectance near 633 nm missed the measured one by 4 percentage points in the median, but by 19 to 28 in copper, TiN and AuAl₂, and in an earlier test by 38 in VN."}, "notes": ["The spectrum is that of independent particles, without local fields or spin–orbit coupling. The free electrons' damping isn't calculated, but taken as 0.1 eV. The transitions between bands are smeared by 0.1 eV, and their lifetimes, which would smooth peaks and dips, are left out.", "A reflectance is a flat surface's at normal incidence, and the colour is that of its mirror reflection in daylight. They and ε are means over polarisations. The film is free-standing and has that mean ε, and the sunlight is AM1.5G. The sphere is far smaller than the wavelength, and a value for a range is a mean over photon energy.", "The lowest plasmon is taken as the first energy at which ε₁ rises through zero with an ε₂ under 2, or under 5 if that zero is sharp. The strongest peak of energy loss can lie far higher. Over 8 eV ε₁ often grazes zero, so the plasmon can be many eV wide, and another zero could have counted. Its energy hasn't been tested against measurement."], "structure": {"cell": {"a": 4.165, "c": 10.466}, "sites": [["Ca", "2a", 0, 0, 0], ["Ru", "2c", 0, 0.5, 0.25], ["Pt", "2d", 0, 0.5, 0.75], ["Ge", "4e", 0, 0, 0.3756]], "relaxed_in": "r²SCAN", "starting_structure": "a calculated one from the Alexandria database"}, "values": {"unscreened_plasma_energy_of_free_electrons_eV": 4.11, "least_unscreened_plasma_energy_over_polarisations_eV": 3.76, "polarisation_of_plasmon_and_onset": "along c", "lowest_plasmon_eV": 14.83, "interband_onset_eV": null, "reflectance_percent": {"450 nm": 40, "550 nm": 43, "633 nm": 49, "650 nm": 49}, "permittivity_at_633_nm": {"ε1": 1.1, "ε2": 17}, "interband_ε2": {"0.5 eV": 14, "0.75 eV": 23, "1 eV": 19, "1.25 eV": 16, "1.5 eV": 20, "2 eV": 16, "3 eV": 12, "5 eV": 6.8}, "colour_CIELAB": {"L*": 72, "a*": 4, "b*": 4, "C*": 6}, "sunlight_absorbed_by_an_opaque_piece_percent": 50, "daylight_through_a_10_nm_film_percent": 32, "width_of_hyperbolic_range_eV": 0.0, "absorption_of_a_small_sphere_in_water_um2_per_um3": {"400 to 700 nm": 16, "700 to 1350 nm": 6.6}, "mean_interband_ε2_from_800_to_2500_nm": 19}, "ground_state": {"method": "r²SCAN", "program": "dft", "energy_above_hull_meV_per_atom": 0, "magnetic_order": "none"}, "notes_on_the_results": {"notes": ["The free electrons' plasma energy is 4.11 eV (3.8 across c and 4.7 along c). The plasmon is given for light polarised along c, where the crystal conducts best. That polarisation's ε₁ first rises through zero at 1.74 eV, but with an ε₂ of 10 that is too damped to count as a plasmon. The lowest zero that is sharp, or has little loss, is the plasmon at 14.83 eV.", "Up to 8 eV, the mean ε₂ of the transitions between bands has local peaks of 23 at 0.8 eV and 22 at 1.6 eV. For light polarised along c, the ε₂ of the transitions between bands is already over 1 at 0.3 eV, the lowest energy that is looked at, so no onset is given. A clear window, in which it stays under 1 just above the plasmon, is looked for only where the plasmon lies under 5 eV.", "At 633 nm, by axis, ε is 0.97 + 20i across c and 1.5 + 12i along c. Depending on the polarisation, it reflects 53% across c and 42% along c, a contrast of 10 points by the unrounded values.", "The absorption of a small sphere of it in water has no strong, clear peak between 0.5 and 5 eV, but rises to 56 μm² per μm³ by 5 eV. The sphere's plasmon needs ε₁ near −3.5 and a small ε₂.", "From 5.93 eV to 7.23 eV, ε₁ is negative for one polarisation and positive for another, and that is the widest of several such stretches. But to count as hyperbolic it has to be larger in size than ε₂ in both, and no such range is 0.05 eV wide. Within that stretch it comes nearest at 6.56 eV, where ε is 1.4 + 6.0i across c and −1.7 + 7.2i along c."]}, "run_times": {"this_property": ["r²SCAN single point with independent-particle optics (5 atoms, 864 k-points, 43 empty bands, k·p interpolation between the k-points): 9.1 min on 4 vCPUs (AMD EPYC)."]}}